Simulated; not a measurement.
{"material": "Al0.67Sc0.33N with Y on 12.5% of the cation sites, stress-free", "series": ["Wurtzites with 6 Y on cation sites, in a cell of 48 formula units, stress-free: the host changes", "Al0.67Sc0.33N with 6 X on cation sites, in a cell of 48 formula units, stress-free: the element X changes", "Al0.67Sc0.33N with n Y on cation sites, in a cell of 48 formula units, stress-free: the number n changes"], "method": "Plane-wave PAW DFT in our DFT code, with static nuclei, in a neutral periodic cell of 48 formula units, Al26Sc16Y6N48. Structures were searched with the learned potential PET-MAD, which also proposed the steps, and relaxed on r²SCAN+rVV10's forces at the k-point (¼, ¼, ¼). Values in r²SCAN, PBEsol and LDA are each relaxed again in that functional, on its own lattice, and HSE06's are single points on the r²SCAN+rVV10 structures. Energies, gaps and charges are taken on four k-points that include Γ, after a search for lower electronic states, which also tries spin in the main method, and in the others if the gap is narrow. A gap is between the last filled and the first empty level there, a defect's included. The smooth cutoff is centred at 570 eV, or 510 eV in HSE06. The cell's size and c/a are free, and it keeps its hexagonal or cubic shape. The cations are in one fixed quasi-random arrangement. Coordinations are Hoppe's effective ones, with their weighted bond lengths. The layered structure is the wurtzite's own cell, relaxed with each column's mean buckling held at zero, so it needn't be a minimum. Rock salt and zinc blende have a quasi-random arrangement of their own. Two cells' levels are lined up by the mean electrostatic potential at their N atoms. There is no vibrational, surface or interface energy.", "known_errors": ["The checks against measurements give mean differences, for r²SCAN+rVV10 unless another method is named. Our marks were set beforehand. A value's is in brackets, and changes between compositions or stresses have to be within 50% of their size, with 80% going the right way.", "The lattice constant a, against AlScN and GaScN films: 0.8% off on 13 values (mark 1%); the changes are 31% off; 9 of 9 go the right way. This met our marks.", "The ratio c/a, against AlScN, AlBN, GaScN and ZnMgO films: 0.9% off on 20 values (mark 1.5%); the changes are 33% off; 12 of 12 go the right way. This met our marks.", "The HSE06 gap, against AlScN, AlBN, AlYN and ZnMgO films: 12% off on 13 values (mark 10%); the changes are 39% off; 7 of 8 go the right way. This missed our marks.", "The dopant's share past which rock salt is lower than wurtzite, against where it first appears in films: 33% off on 4 values (mark 25%). This missed our marks. It's 49% against 35 to 40% in AlScN, 37% against 58% in ZnMgO, and 19% against 30% in AlCrN.", "Other dopants weren't checked, nor the effects of vacancies or strain.", "VASP's r²SCAN+rVV10 differs by 1% on 7 energies (of 339 meV per formula unit on average).", "In undoped crystals, on 33 energies (of 350 meV per formula unit on average), the differences from the RPA are 3% for r²SCAN+rVV10, 5% for r²SCAN, 9% for PBEsol, 6% for LDA and 4% for HSE06.", "A doped cell's stress-free phases are searched twice, the second time harder. So a lower form may remain.", "Another quasi-random arrangement of the dopants changed 36 energies between phases by 5% on average, and 27 meV per formula unit at most."], "energy_over_the_wurtzite_phase_meV_per_formula_unit": {"layered hexagonal (held flat)": {"r²SCAN+rVV10": 92.8, "r²SCAN": 101.7, "PBEsol": 59.6, "LDA": 54.4, "HSE06": 89.8, "methods_agree_on_the_sign": "yes"}, "rock salt": {"r²SCAN+rVV10": 133.1, "r²SCAN": 175.5, "PBEsol": 64.6, "LDA": 47.0, "HSE06": 146.1, "methods_agree_on_the_sign": "yes"}, "zinc blende": {"r²SCAN+rVV10": 149.5, "r²SCAN": 146.6, "PBEsol": 143.5, "LDA": 150.5, "HSE06": 152.1, "methods_agree_on_the_sign": "yes"}}, "lowest_of_these": {"r²SCAN+rVV10": "wurtzite", "r²SCAN": "wurtzite", "PBEsol": "wurtzite", "LDA": "wurtzite", "HSE06": "wurtzite"}, "changes": {"from": "AlN with Sc on 33.3% of the cation sites, stress-free", "the layered hexagonal (held flat) phase's energy over the wurtzite phase's, in meV per formula unit": {"r²SCAN+rVV10": 17.2, "r²SCAN": 15.4, "PBEsol": 18.9, "LDA": 23.4, "HSE06": 15.7, "methods_agree_on_the_sign": "yes"}, "the rock salt phase's energy over the wurtzite phase's, in meV per formula unit": {"r²SCAN+rVV10": 31.2, "r²SCAN": 28.1, "PBEsol": 38.2, "LDA": 43.7, "HSE06": 37.1, "methods_agree_on_the_sign": "yes"}, "the zinc blende phase's energy over the wurtzite phase's, in meV per formula unit": {"r²SCAN+rVV10": 45.9, "r²SCAN": 44.5, "PBEsol": 44.6, "LDA": 47.3, "HSE06": 45.2, "methods_agree_on_the_sign": "yes"}, "the wurtzite phase's gap, in eV": {"r²SCAN+rVV10": -0.31, "r²SCAN": -0.33, "PBEsol": -0.28, "LDA": -0.3, "HSE06": -0.35, "methods_agree_on_the_sign": "yes"}, "the wurtzite phase's last filled and first empty levels, in eV": {"HSE06": [0.15, -0.21]}}, "phases": {"wurtzite": {"search": "PET-MAD relaxed 51 starts, of which 51 kept this phase, and r²SCAN+rVV10 refined 2.", "r²SCAN+rVV10": {"a_A": 3.368, "c_A": 5.0, "c_over_a": 1.485, "mean_u": 0.4057, "least_and_most_buckling_of_a_column_A": [0.23, 0.62], "volume_per_cation_site_A3": 24.56, "by_element": {"Al": {"coordination": 3.9, "bond_A": 1.916, "bader_charge_e": 2.49}, "Sc": {"coordination": 4.1, "bond_A": 2.098, "bader_charge_e": 1.88}, "Y": {"coordination": 4.2, "bond_A": 2.231, "bader_charge_e": 1.97}, "N": {"coordination": 3.7, "bond_A": 1.983, "bader_charge_e": -2.22}}}, "r²SCAN": {"a_A": 3.369, "c_A": 5.027}, "PBEsol": {"a_A": 3.374, "c_A": 4.963}, "LDA": {"a_A": 3.352, "c_A": 4.902}, "gap_eV": {"r²SCAN+rVV10": 3.39, "r²SCAN": 3.42, "PBEsol": 2.91, "LDA": 2.84, "HSE06": 4.23}}, "layered hexagonal (held flat)": {"r²SCAN+rVV10": {"a_A": 3.512, "c_A": 4.425, "c_over_a": 1.26, "mean_u": 0.5, "least_and_most_buckling_of_a_column_A": [0.0, 0.0], "volume_per_cation_site_A3": 23.63, "by_element": {"Al": {"coordination": 4.3, "bond_A": 1.984, "bader_charge_e": 2.5}, "Sc": {"coordination": 4.8, "bond_A": 2.133, "bader_charge_e": 1.88}, "Y": {"coordination": 4.9, "bond_A": 2.244, "bader_charge_e": 1.95}, "N": {"coordination": 4.3, "bond_A": 2.051, "bader_charge_e": -2.22}}}, "r²SCAN": {"a_A": 3.517, "c_A": 4.433}, "PBEsol": {"a_A": 3.514, "c_A": 4.406}, "LDA": {"a_A": 3.487, "c_A": 4.365}, "gap_eV": {"r²SCAN+rVV10": 1.49, "r²SCAN": 1.52, "PBEsol": 1.09, "LDA": 1.02, "HSE06": 2.25}, "last_filled_and_first_empty_levels'_shifts_from_the_wurtzite_phase_eV": {"HSE06": [1.22, -0.75]}}, "rock salt": {"search": "PET-MAD relaxed 51 starts, of which 51 kept this phase, and r²SCAN+rVV10 refined 2.", "r²SCAN+rVV10": {"a_A": 4.351, "volume_per_cation_site_A3": 20.59, "by_element": {"Al": {"coordination": 5.5, "bond_A": 2.08, "bader_charge_e": 2.5}, "Sc": {"coordination": 5.7, "bond_A": 2.187, "bader_charge_e": 1.89}, "Y": {"coordination": 5.8, "bond_A": 2.286, "bader_charge_e": 1.96}, "N": {"coordination": 5.4, "bond_A": 2.132, "bader_charge_e": -2.23}}}, "r²SCAN": {"a_A": 4.362}, "PBEsol": {"a_A": 4.34}, "LDA": {"a_A": 4.305}, "gap_eV": {"r²SCAN+rVV10": 1.27, "r²SCAN": 1.34, "PBEsol": 0.77, "LDA": 0.69, "HSE06": 1.97}, "last_filled_and_first_empty_levels'_shifts_from_the_wurtzite_phase_eV": {"HSE06": [1.1, -1.16]}}, "zinc blende": {"search": "PET-MAD relaxed 51 starts, of which 51 kept this phase, and r²SCAN+rVV10 refined 2.", "r²SCAN+rVV10": {"a_A": 4.637, "volume_per_cation_site_A3": 24.93, "by_element": {"Al": {"coordination": 4.0, "bond_A": 1.923, "bader_charge_e": 2.48}, "Sc": {"coordination": 4.0, "bond_A": 2.086, "bader_charge_e": 1.86}, "Y": {"coordination": 4.0, "bond_A": 2.217, "bader_charge_e": 1.94}, "N": {"coordination": 3.7, "bond_A": 1.986, "bader_charge_e": -2.2}}}, "r²SCAN": {"a_A": 4.645}, "PBEsol": {"a_A": 4.635}, "LDA": {"a_A": 4.596}, "gap_eV": {"r²SCAN+rVV10": 2.81, "r²SCAN": 2.84, "PBEsol": 2.41, "LDA": 2.38, "HSE06": 3.59}, "last_filled_and_first_empty_levels'_shifts_from_the_wurtzite_phase_eV": {"HSE06": [-0.04, -0.67]}}}, "r²SCAN+rVV10_structure_of_the_wurtzite_phase": {"cell_A": [[10.104, 0.0, 0.0], [0.0, 11.667, 0.0], [0.0, 0.0, 10.001]], "fractional_positions": {"Al": "0.9996 0.0080 0.0052; 0.1664 0.2373 0.0161; 0.9890 0.1538 0.2499; 0.9877 0.0060 0.5031; 0.9971 0.1534 0.7587; 0.1579 0.9289 0.2564; 0.0030 0.5068 0.5103; 0.9951 0.6749 0.7659; 0.1592 0.9234 0.7539; 0.3454 0.1624 0.2617; 0.5096 0.4049 0.2675; 0.5150 0.2419 0.5057; 0.3422 0.4976 0.0216; 0.4964 0.7578 0.0021; 0.5110 0.9220 0.2583; 0.5057 0.7536 0.5039; 0.5028 0.9141 0.7475; 0.8371 0.2377 0.0046; 0.6656 0.1621 0.2560; 0.6700 0.0044 0.5055; 0.8275 0.2316 0.5045; 0.6738 0.1564 0.7515; 0.8274 0.9317 0.2552; 0.6653 0.5010 0.5051; 0.6649 0.6795 0.7618; 0.8368 0.9264 0.7561", "Sc": "0.1702 0.4096 0.2334; 0.0003 0.4900 0.9964; 0.1681 0.7601 0.9823; 0.1582 0.7604 0.5113; 0.3288 0.9970 0.0097; 0.4965 0.2496 0.9943; 0.3402 0.9897 0.4820; 0.3339 0.1534 0.7403; 0.5010 0.4163 0.7255; 0.3372 0.6842 0.2398; 0.3401 0.5112 0.4740; 0.3440 0.6744 0.7475; 0.6638 0.0029 0.9933; 0.8305 0.4008 0.2592; 0.8278 0.7679 0.9882; 0.6550 0.6674 0.2401", "Y": "0.1590 0.2432 0.4813; 0.1800 0.4137 0.7581; 0.9977 0.6738 0.2364; 0.8364 0.4043 0.7277; 0.6622 0.4961 0.9872; 0.8173 0.7565 0.5042", "N": "0.9956 0.9994 0.1944; 0.1671 0.2252 0.2144; 0.9729 0.1560 0.4356; 0.1566 0.4313 0.4506; 0.9982 0.9973 0.6945; 0.1519 0.2309 0.7032; 0.0027 0.1663 0.9532; 0.1841 0.4047 0.9943; 0.9932 0.4879 0.1985; 0.1739 0.7786 0.1916; 0.9988 0.6603 0.4593; 0.1437 0.9308 0.4443; 0.0072 0.5219 0.7070; 0.1543 0.7599 0.7279; 0.9950 0.6668 0.9619; 0.1521 0.9343 0.9417; 0.3384 0.0008 0.2276; 0.5026 0.2467 0.2087; 0.3598 0.1653 0.4538; 0.5180 0.4030 0.4625; 0.3324 0.9783 0.6959; 0.5180 0.2361 0.6972; 0.3220 0.1650 0.9519; 0.4737 0.4158 0.9337; 0.3564 0.4971 0.2189; 0.5001 0.7740 0.1885; 0.3392 0.6937 0.4552; 0.5271 0.9091 0.4472; 0.3422 0.5129 0.6781; 0.5195 0.7602 0.6925; 0.3448 0.6579 0.9670; 0.4925 0.9087 0.9363; 0.6627 0.0066 0.2027; 0.8294 0.2280 0.1946; 0.6672 0.1630 0.4473; 0.8341 0.4114 0.4792; 0.6667 0.9962 0.7017; 0.8364 0.2141 0.6905; 0.6764 0.1721 0.9398; 0.8416 0.3914 0.9523; 0.6592 0.4861 0.2097; 0.8158 0.7748 0.2071; 0.6408 0.6522 0.4458; 0.8294 0.9392 0.4453; 0.6642 0.5232 0.7040; 0.8325 0.7595 0.7343; 0.6519 0.6836 0.9521; 0.8450 0.9390 0.9423"}}, "run_times": ["one phase's search with PET-MAD, and its r²SCAN+rVV10 relaxations in our DFT code, 6 runs (96 atoms): 106 to 250 s each on 8 vCPUs (AMD EPYC, Intel Xeon).", "one route's r²SCAN+rVV10 relaxations and elastic bands in our DFT code, with starts and steps from PET-MAD (96 atoms): 452 s on 8 vCPUs (AMD EPYC).", "r²SCAN+rVV10 single points in our DFT code, with a search for lower electronic states and Bader charges (96 atoms): 725 s on 8 vCPUs (AMD EPYC).", "the phases, bands and saddle relaxed again in r²SCAN, in our DFT code, with steps from PET-MAD (96 atoms): 838 s on 8 vCPUs (Intel Xeon).", "r²SCAN single points in our DFT code, with a search for lower electronic states (96 atoms): 480 s on 8 vCPUs (AMD EPYC 9755).", "the phases, bands and saddle relaxed again in PBEsol, in our DFT code, with steps from PET-MAD (96 atoms): 636 s on 8 vCPUs (Intel Xeon).", "PBEsol single points in our DFT code, with a search for lower electronic states (96 atoms): 165 s on 8 vCPUs (Intel Xeon).", "the phases, bands and saddle relaxed again in LDA, in our DFT code, with steps from PET-MAD (96 atoms): 643 s on 8 vCPUs (Intel Xeon).", "LDA single points in our DFT code, with a search for lower electronic states (96 atoms): 221 s on 8 vCPUs (AMD EPYC 9755).", "HSE06 single points in our DFT code, with a search for lower electronic states (96 atoms): 3,265 s on 16 vCPUs (Intel Xeon)."]}